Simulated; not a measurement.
{"formula": "C8H16Au2N8Zn", "space_group": "C2/m", "property": "electronic permittivity and Born charges", "method": {"name": "HSE06 perturbation theory, with the ions held, on the structure from r²SCAN+rVV10", "program": "dft", "known_error": "In our tests of HSE06 on 19 crystals without moments, the electronic permittivity was typically 2% from the measured one, and at worst 35% too low, but no tested crystal was molecular or hydrogen-bonded."}, "notes": ["The indices and the reflectance, at normal incidence, hold well below the gap and above the vibrations, and the polarisability is by Clausius and Mossotti's relation. A single permittivity is a mean over directions, and the single index and the reflectance follow from the mean electronic permittivity. The principal indices are listed lowest first, and the birefringence is their spread.", "Tensors have x along a and y in the plane of a and b, and a Born tensor is that of the atom at its site's listed position, with a row for each direction of the field. An element's sites are numbered in the structure's order.", "The structure's stability wasn't tested in HSE06.", "The values leave out spin–orbit coupling.", "The remaining notes are on the crystal's structure and ground state.", "The gap in r²SCAN+rVV10 is typically 20 to 30% too narrow, by our tests.", "With spin–orbit coupling a gap in r²SCAN+rVV10 is usually too narrow, so it needn't be nearer the real one than the gap without."], "caution": "Some of these results are doubtful; see the notes after them.", "values": {"electronic_permittivity": 3.09, "refractive_index": 1.76, "principal_refractive_indices": [1.671, 1.695, 1.9], "birefringence": 0.229, "reflectance_below_the_gap": 0.076, "electronic_polarisability_Å3_per_formula_unit": 35.1, "electronic_permittivity_tensor": [[3.13, 0, -0.4], [0, 2.87, 0], [-0.4, 0, 3.28]], "born_charges_e": [{"site": "Zn", "mean": 2.32, "tensor": [[2.71, 0, -0.14], [0, 2.57, 0], [0.29, 0, 1.68]]}, {"site": "Au1", "mean": 0.35, "tensor": [[-0.04, 0, -0.59], [0, 0.37, 0], [-0.26, 0, 0.72]]}, {"site": "Au2", "mean": 0.39, "tensor": [[0.27, 0, -0.37], [0, -0.17, 0], [-0.26, 0, 1.06]]}, {"site": "C1", "mean": -0.1, "tensor": [[-0.34, 0, 0.16], [0, 0.55, 0], [0.23, 0, -0.5]]}, {"site": "C2", "mean": 0.0, "tensor": [[0.62, 0, 0.53], [0, -0.13, 0], [0.27, 0, -0.49]]}, {"site": "C3", "mean": 0.33, "tensor": [[0.14, -0.08, -0.01], [-0.02, 0.52, -0.24], [-0.02, -0.14, 0.35]]}, {"site": "N1", "mean": -0.72, "tensor": [[-0.57, 0, 0.05], [0, -1.11, 0], [0.05, 0, -0.46]]}, {"site": "N2", "mean": -0.87, "tensor": [[-1.55, 0, -0.02], [0, -0.54, 0], [-0.22, 0, -0.51]]}, {"site": "N3", "mean": -0.85, "tensor": [[-0.68, 0.05, -0.06], [-0.01, -1.15, -0.06], [-0.09, 0.02, -0.73]]}, {"site": "H1", "mean": 0.35, "tensor": [[0.36, 0.01, -0.01], [-0.1, 0.41, 0.12], [-0.06, 0.07, 0.28]]}, {"site": "H2", "mean": -0.04, "tensor": [[0.1, -0.01, -0.05], [-0.06, -0.21, -0.1], [-0.04, -0.05, 0]]}, {"site": "H3", "mean": 0.02, "tensor": [[-0.06, 0.05, 0.07], [-0.03, 0.07, -0.04], [0.06, -0.01, 0.05]]}, {"site": "H4", "mean": 0.26, "tensor": [[0.33, -0.14, -0.02], [-0.07, 0.28, 0.05], [0.05, 0.01, 0.17]]}]}, "structure": {"cell": {"a": 10.383, "b": 13.021, "c": 6.194, "beta": 121.41}, "sites": [["Zn", "2a", 0, 0, 0], ["Au", "2b", 0, 0.5, 0], ["Au", "2d", 0, 0.5, 0.5], ["C", "4h", 0, 0.3479, 0.5], ["C", "4i", 0.2842, 0, 0.8949], ["C", "8j", 0.0847, 0.2156, 0.0929], ["N", "4h", 0, 0.2587, 0.5], ["N", "4i", 0.1615, 0, 0.8541], ["N", "8j", 0.1234, 0.1226, 0.2502], ["H", "8j", 0.0913, 0.1328, 0.3788], ["H", "8j", 0.119, 0.2859, 0.206], ["H", "8j", 0.1433, 0.2122, -0.0107], ["H", "8j", 0.2368, 0.1114, 0.3484]], "relaxed_in": "r²SCAN+rVV10", "starting_structure": "a measured one from the Crystallography Open Database"}, "ground_state": {"method": "r²SCAN+rVV10", "program": "dft", "energy_above_hull_meV_per_atom": 156, "magnetic_order": "none"}, "notes_on_the_results": {"notes": ["Those differ slightly, which adds to the error of any difference between the runs, and can by itself fail a check.", "The field's k-mesh was a little too coarse. So HSE06's response is corrected by two thirds of the change that r²SCAN shows from that mesh to a converged one, since HSE06's electronic permittivity changed by about that share in our tests. Uncorrected, the mean electronic permittivity is 3.07.", "The remaining notes are on the crystal's structure and ground state.", "Its volume ends 7% smaller than in the measured structure from which it began. The calculation leaves out thermal and zero-point expansion."]}, "run_times": {"this_property": ["HSE06 single point (35 atoms, 12 k-points): 21 s on 16 vCPUs (Intel Xeon).", "HSE06 DFPT permittivity and Born charges with their ground state (35 atoms, 12 k-points): 15 min on 16 vCPUs (Intel Xeon).", "HSE06 DFPT permittivity and Born charges with their ground state (35 atoms, 75 k-points): 32 min on 32 vCPUs (AMD EPYC).", "r²SCAN DFPT permittivity and Born charges with their ground state, 2 runs (35 atoms): 83 s (12 k-points) and 6.3 min (75 k-points) on 16 vCPUs (Intel Xeon).", "r²SCAN DFPT permittivity and Born charges with their ground state (35 atoms, 45 k-points, 441-point k-mesh for the density and further k-points of its own for the field's response): 6.3 min on 16 vCPUs (Intel Xeon).", "Together these used 25 vCPU-hours."]}}